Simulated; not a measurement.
{"material": "amorphous SiO₂/largely crystalline HfO₂ with an oxide layer of 75% W and 25% Ge", "family": "dipole layers between amorphous silica and largely crystalline hafnia", "design": {"dopant": "W", "codopant": "Ge", "share": 25}, "added_cations_1e14_per_cm2": {"Ge": 1.81, "W": 5.44}, "method": "Learned potentials made this structure. NEP89 quenched the two films, and PET-MAD relaxed them, and then, with every mass set to 25 u, melted the middle of the stack at 5000 K, held it at 3200 K for 4.5 ps, cooled it to 1400 K in 9 ps and then to 100 K, and relaxed it. r²SCAN at 500 eV (PAW, Γ point, dipole correction) then relaxed it for up to 12 steps, towards 0.12 eV/Å. Atoms tagged 0 stayed where the potentials put them, and those tagged 2 moved as one body. The undoped stacks' and crystalline oxides' values were calculated beforehand in the DFT code, with the same PAW files. A threshold shift is the vacuum step of a blank, which is the same stack with a layer of HfO₂, less this stack's.", "check_against_measurements": "This method missed its check: for six elements, differences between mean shifts were 0.32 V off, where 0.25 was allowed and predicting no change gives 0.44. That supports a large change's direction, and not its size. The other quantities are unchecked. No measured shift was compared for Ge. No measured shift was compared for W.", "limits": "There is no silicon channel, gate metal or fixed charge, and the layer was put at the interface by hand. The potentials have no explicit long-range electrostatics. PET-MAD's energies favour large dipoles more than r²SCAN's do, so it probably exaggerates differences between layers. The slab's free faces can set its gap. The melt's height is fixed by an assumed volume for each oxide, which the added thickness mostly repeats.", "note": "This is one small glass. Its step scatters from glass to glass by 0.6 to 1.2 V, depending on the layer, so only the mean of many is a prediction. A state's shares are as the DFT code divides it among the atoms, and another division would give other shares.", "zero_of_the_shifts": "The blank only adds HfO₂ to HfO₂, which should shift nothing, yet its vacuum step lies 0.26 ± 0.05 V from that of the stack with no layer, for an unknown cause. So the zero of these shifts is unsure by about that much, and those from the blank were mostly more negative than the measured ones.", "threshold_shift_of_all_cells_V": {"mean": -0.291, "standard_error": 0.09, "cells": 120, "mean_from_the_stack_with_no_layer": -0.028}, "r2SCAN": {"vacuum_step_hafnia_less_silica_eV": -1.23, "slab_gap_eV": 2.676, "highest_filled_state_shares": {"Si": 0.0, "O": 0.95, "Hf": 0.05, "Ge": 0.0, "W": 0.0}, "lowest_empty_state_shares": {"Si": 0.0, "O": 0.37, "Hf": 0.06, "Ge": 0.0, "W": 0.56}, "threshold_shift_V": -1.172, "largest_force_left_eV_per_angstrom": 0.111, "dopants": {"Ge": {"effective_coordination_number": 4.41, "oxygen_bond_angstrom": 1.786, "share_of_its_oxygens_on_Si": 0.0, "share_of_its_oxygens_on_Hf": 0.89}, "W": {"effective_coordination_number": 4.65, "oxygen_bond_angstrom": 1.845, "share_of_its_oxygens_on_Si": 0.1, "share_of_its_oxygens_on_Hf": 0.66}}, "Si_O_Si_bridges": 46, "oxygens_on_one_Si": 4, "O_O_bonds": 0}, "structure_from_the_learned_potentials": {"cell_angstrom": [10.5, 10.5, 30.0], "elements": "Si O O O O O Si Si Si O O Si O O O O Si O Si O O Si Si O O O Si O O Si O O Si Si O Si O Si O O Si Si Si O O O O O Si O O O O O O O O O Si O O O Si O Si O Si O O O Si O Hf Hf Hf O O O O O O O O O O O O Hf Hf Hf O O Hf Hf Hf O Hf Hf O Hf Hf O O O O O Hf O O O Hf Hf O Hf O O O Hf O Hf O O O O O O O O Hf O O O O O O Hf Hf Hf O Hf O O O O O O Ge O O O O W O O O W O O O W O Ge O O O O O O W W O W O O", "tags": "111000101110100101011000000101000111100011001001010100101011011010010101222211222112211111121122212121211122111121112212211112222212212122211122111111111111111111111111111111", "positions_angstrom": [[9.275, 4.647, 11.043], [8.936, 5.443, 9.703], [4.66, 10.169, 9.624], [1.648, 9.165, 5.455], [3.771, 7.743, 5.077], [7.476, 1.032, 5.718], [5.036, 1.828, 12.755], [8.667, 5.42, 8.131], [6.993, 6.009, 12.651], [1.505, 6.916, 15.739], [5.632, 3.986, 10.71], [5.131, 8.196, 5.864], [9.3, 1.258, 12.399], [7.151, 5.95, 8.011], [3.136, 3.356, 7.02], [7.331, 7.328, 11.818], [9.757, 3.975, 6.108], [8.142, 4.948, 12.187], [4.71, 3.02, 6.992], [6.61, 1.569, 13.036], [1.826, 4.186, 9.306], [0.182, 9.459, 6.071], [2.316, 7.725, 5.773], [6.136, 0.165, 7.74], [9.752, 8.157, 5.733], [8.655, 4.036, 7.297], [6.038, 0.501, 6.18], [2.825, 9.728, 11.423], [9.465, 2.635, 5.303], [1.613, 4.032, 10.932], [4.958, 1.707, 6.054], [1.26, 6.576, 5.354], [10.224, 6.617, 5.918], [4.061, 9.063, 10.616], [4.581, 1.79, 11.174], [5.535, 2.509, 10.05], [4.706, 10.48, 20.188], [5.891, 5.716, 7.022], [1.317, 1.88, 8.322], [0.708, 3.971, 6.826], [6.222, 10.486, 9.306], [4.616, 4.414, 11.945], [0.189, 0.71, 8.48], [9.818, 6.382, 7.49], [7.592, 9.757, 12.628], [0.458, 9.828, 7.647], [9.933, 0.17, 5.355], [6.732, 1.41, 9.938], [9.016, 1.282, 6.071], [1.139, 2.511, 11.373], [6.062, 6.858, 5.848], [10.331, 0.627, 10.053], [9.345, 1.273, 7.692], [4.539, 5.926, 7.914], [3.653, 7.734, 9.755], [2.402, 7.455, 7.383], [0.352, 4.963, 11.433], [9.585, 5.311, 5.18], [10.139, 1.831, 11.147], [3.036, 4.541, 11.556], [4.741, 8.423, 7.435], [5.212, 8.797, 11.747], [8.002, 0.713, 13.231], [5.104, 2.772, 8.536], [6.847, 8.824, 11.56], [5.697, 9.625, 5.357], [1.774, 3.389, 7.891], [9.232, 3.078, 10.619], [5.662, 4.224, 6.422], [3.471, 9.104, 14.708], [3.788, 7.325, 8.19], [7.111, 9.324, 10.019], [4.417, 4.508, 24.483], [7.917, 9.761, 24.502], [6.166, 1.844, 23.387], [7.917, 0.729, 23.109], [2.744, 7.714, 21.106], [9.899, 8.829, 14.42], [6.168, 8.466, 24.871], [4.418, 3.255, 22.899], [7.92, 8.51, 22.916], [0.122, 3.963, 18.743], [9.674, 4.52, 20.903], [6.164, 5.656, 24.916], [6.163, 0.41, 24.923], [4.339, 5.397, 19.512], [6.106, 4.495, 21.014], [0.81, 3.169, 20.685], [8.002, 8.482, 20.848], [7.905, 3.515, 20.782], [6.44, 7.21, 21.269], [4.417, 0.728, 23.101], [1.208, 3.134, 17.288], [9.307, 0.688, 19.674], [4.416, 9.762, 24.498], [0.916, 0.729, 23.102], [0.916, 4.51, 24.489], [9.747, 10.188, 15.952], [4.419, 8.508, 22.915], [3.658, 8.806, 19.642], [7.915, 4.508, 24.487], [9.806, 9.648, 20.849], [2.666, 0.412, 24.919], [2.308, 4.614, 20.464], [5.515, 8.146, 19.069], [0.698, 1.564, 19.23], [2.668, 7.098, 23.396], [9.663, 3.216, 24.862], [3.275, 9.706, 17.763], [7.442, 10.28, 20.223], [4.191, 3.651, 20.782], [0.797, 8.228, 20.795], [9.67, 8.468, 24.872], [6.225, 6.111, 19.607], [9.582, 2.005, 21.246], [5.383, 8.591, 16.341], [7.917, 5.984, 23.103], [9.666, 1.847, 23.391], [1.698, 9.638, 19.583], [9.668, 7.099, 23.397], [2.668, 5.657, 24.916], [2.671, 2.279, 21.255], [9.586, 7.158, 21.199], [2.453, 4.655, 17.663], [1.254, 9.436, 16.473], [2.668, 3.217, 24.854], [0.912, 3.256, 22.905], [9.668, 0.412, 24.923], [2.667, 1.845, 23.385], [7.916, 3.256, 22.902], [4.906, 2.504, 19.185], [9.666, 5.657, 24.917], [0.918, 5.981, 23.103], [7.985, 7.565, 19.025], [0.917, 8.507, 22.915], [9.602, 5.746, 19.083], [0.917, 9.763, 24.498], [6.167, 7.099, 23.395], [6.165, 3.214, 24.856], [2.982, 8.063, 16.368], [7.765, 4.872, 19.199], [7.772, 2.062, 19.236], [4.418, 5.981, 23.098], [2.667, 8.469, 24.869], [8.127, 8.995, 16.621], [0.415, 1.3, 16.552], [2.573, 5.731, 19.02], [9.674, 5.965, 17.088], [4.717, 3.358, 13.184], [6.299, 10.498, 18.013], [6.25, 1.923, 21.274], [2.725, 9.924, 13.306], [4.022, 0.776, 13.429], [4.2, 6.409, 15.579], [8.47, 0.66, 14.771], [0.132, 7.62, 13.347], [9.905, 7.763, 11.817], [7.023, 6.202, 14.296], [0.941, 6.645, 19.411], [1.556, 0.182, 17.89], [2.618, 1.619, 17.613], [0.261, 5.693, 15.764], [10.117, 6.019, 14.105], [5.804, 4.164, 15.952], [3.124, 7.289, 18.283], [0.662, 4.017, 15.628], [6.481, 6.497, 17.332], [5.389, 5.74, 12.439], [5.982, 1.107, 19.601], [6.62, 8.712, 17.556], [1.298, 0.222, 13.789], [5.87, 5.842, 15.739], [1.859, 8.079, 13.081], [9.971, 10.158, 18.071]]}, "structure_after_r2SCAN": {"cell_angstrom": [10.5, 10.5, 30.0], "elements": "Si O O O O O Si Si Si O O Si O O O O Si O Si O O Si Si O O O Si O O Si O O Si Si O Si O Si O O Si Si Si O O O O O Si O O O O O O O O O Si O O O Si O Si O Si O O O Si O Hf Hf Hf O O O O O O O O O O O O Hf Hf Hf O O Hf Hf Hf O Hf Hf O Hf Hf O O O O O Hf O O O Hf Hf O Hf O O O Hf O Hf O O O O O O O O Hf O O O O O O Hf Hf Hf O Hf O O O O O O Ge O O O O W O O O W O O O W O Ge O O O O O O W W O W O O", "tags": "111000101110100101011000000101000111100011001001010100101011011010010101222211222112211111121122212121211122111121112212211112222212212122211122111111111111111111111111111111", "positions_angstrom": [[9.329, 4.578, 11.04], [8.978, 5.358, 9.693], [4.715, 10.144, 9.633], [1.648, 9.165, 5.455], [3.771, 7.743, 5.077], [7.476, 1.032, 5.718], [5.182, 1.732, 12.78], [8.667, 5.42, 8.131], [7.064, 5.971, 12.616], [1.661, 6.663, 15.653], [5.668, 3.945, 10.715], [5.131, 8.196, 5.864], [9.426, 1.153, 12.444], [7.151, 5.95, 8.011], [3.136, 3.356, 7.02], [7.378, 7.251, 11.713], [9.757, 3.975, 6.108], [8.195, 4.888, 12.174], [4.71, 3.02, 6.992], [6.758, 1.482, 13.081], [1.865, 4.159, 9.32], [0.182, 9.459, 6.071], [2.316, 7.725, 5.773], [6.136, 0.165, 7.74], [9.752, 8.157, 5.733], [8.655, 4.036, 7.297], [6.038, 0.501, 6.18], [2.909, 9.68, 11.47], [9.465, 2.635, 5.303], [1.674, 3.962, 10.943], [4.958, 1.707, 6.054], [1.26, 6.576, 5.354], [10.224, 6.617, 5.918], [4.123, 9.034, 10.619], [4.709, 1.711, 11.202], [5.582, 2.478, 10.038], [4.982, 10.12, 20.139], [5.891, 5.716, 7.022], [1.317, 1.88, 8.322], [0.708, 3.971, 6.826], [6.272, 10.472, 9.298], [4.679, 4.335, 11.979], [0.189, 0.71, 8.48], [9.818, 6.382, 7.49], [7.69, 9.657, 12.613], [0.458, 9.828, 7.647], [9.933, 0.17, 5.355], [6.798, 1.406, 9.889], [9.016, 1.282, 6.071], [1.207, 2.44, 11.372], [6.062, 6.858, 5.848], [10.358, 0.581, 10.052], [9.345, 1.273, 7.692], [4.539, 5.926, 7.914], [3.677, 7.722, 9.759], [2.402, 7.455, 7.383], [0.407, 4.888, 11.436], [9.585, 5.311, 5.18], [10.206, 1.761, 11.174], [3.095, 4.452, 11.591], [4.741, 8.423, 7.435], [5.286, 8.752, 11.737], [8.132, 0.584, 13.272], [5.104, 2.772, 8.536], [6.922, 8.77, 11.527], [5.697, 9.625, 5.357], [1.774, 3.389, 7.891], [9.284, 3.0, 10.664], [5.662, 4.224, 6.422], [3.737, 8.874, 14.713], [3.788, 7.325, 8.19], [7.167, 9.308, 9.996], [4.71, 4.097, 24.435], [8.21, 9.349, 24.454], [6.46, 1.432, 23.339], [8.21, 0.317, 23.061], [3.039, 7.353, 21.034], [10.088, 8.644, 14.36], [6.462, 8.055, 24.823], [4.711, 2.844, 22.851], [8.214, 8.099, 22.868], [0.402, 3.61, 18.706], [9.967, 4.134, 20.885], [6.458, 5.244, 24.868], [6.457, -0.002, 24.875], [4.612, 5.034, 19.478], [6.378, 4.104, 20.967], [1.109, 2.79, 20.645], [8.281, 8.106, 20.812], [8.188, 3.134, 20.745], [6.736, 6.818, 21.221], [4.71, 0.316, 23.053], [1.449, 2.849, 17.203], [9.586, 0.313, 19.661], [4.71, 9.351, 24.45], [1.21, 0.318, 23.054], [1.21, 4.098, 24.441], [9.963, 9.944, 15.929], [4.713, 8.096, 22.867], [3.933, 8.452, 19.567], [8.209, 4.097, 24.439], [10.078, 9.269, 20.826], [2.96, 0.001, 24.871], [2.592, 4.232, 20.425], [5.777, 7.785, 19.023], [0.991, 1.186, 19.229], [2.962, 6.687, 23.348], [9.957, 2.805, 24.814], [3.526, 9.374, 17.7], [7.72, 9.888, 20.163], [4.47, 3.269, 20.736], [1.093, 7.874, 20.749], [9.963, 8.057, 24.824], [6.495, 5.728, 19.563], [9.866, 1.628, 21.209], [5.79, 8.154, 16.242], [8.211, 5.572, 23.055], [9.96, 1.435, 23.343], [1.968, 9.282, 19.531], [9.962, 6.688, 23.349], [2.962, 5.246, 24.868], [2.97, 1.891, 21.202], [9.871, 6.772, 21.109], [2.737, 4.305, 17.62], [1.486, 9.167, 16.416], [2.962, 2.805, 24.806], [1.206, 2.845, 22.857], [9.961, 0.0, 24.875], [2.96, 1.434, 23.337], [8.21, 2.845, 22.854], [5.197, 2.13, 19.12], [9.96, 5.245, 24.869], [1.212, 5.57, 23.055], [8.228, 7.222, 18.962], [1.211, 8.095, 22.867], [9.892, 5.388, 19.108], [1.21, 9.352, 24.45], [6.461, 6.688, 23.347], [6.459, 2.803, 24.808], [3.165, 7.749, 16.31], [8.065, 4.515, 19.196], [8.053, 1.69, 19.194], [4.712, 5.57, 23.05], [2.96, 8.057, 24.821], [8.445, 8.659, 16.622], [0.606, 1.029, 16.558], [2.863, 5.381, 18.977], [9.925, 5.683, 17.114], [4.812, 3.256, 13.192], [6.557, 10.119, 17.952], [6.538, 1.516, 21.221], [2.942, 9.751, 13.368], [4.206, 0.64, 13.462], [4.333, 6.118, 15.53], [8.63, 0.436, 14.797], [0.315, 7.393, 13.343], [10.047, 7.541, 11.834], [7.16, 6.234, 14.244], [1.248, 6.278, 19.381], [1.815, -0.132, 17.855], [2.856, 1.298, 17.513], [0.428, 5.428, 15.734], [10.24, 5.801, 14.112], [6.09, 4.001, 15.671], [3.392, 6.939, 18.198], [0.867, 3.762, 15.575], [6.716, 6.101, 17.322], [5.455, 5.661, 12.482], [6.265, 0.729, 19.537], [6.944, 8.326, 17.545], [1.531, 0.03, 13.917], [6.051, 5.689, 15.664], [2.026, 7.933, 13.091], [10.254, 9.828, 18.045]]}, "run_times": ["melt and quench of 2 cells with the learned potential PET-MAD, 64 runs (174 atoms): 2,269 to 6,109 s each on 4 vCPUs (AMD EPYC, Intel Xeon).", "r²SCAN relaxation, 127 runs (174 atoms): 127 to 1,361 s each on 16 vCPUs (AMD EPYC, Intel Xeon).", "HSE06 single point, 4 runs (174 atoms): 421 to 807 s each on 16 vCPUs (AMD EPYC, Intel Xeon)."]}